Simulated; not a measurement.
{"formula": "SrMoO3", "space_group": "P4/mmm", "property": "barrier to an atom's migration", "of": {"atom": "O", "mechanism": "vacancy", "path": "the easiest"}, "method": {"name": "a search for hops in the learned potential PET-OMat, which gave no path to be calculated in r²SCAN+U (U = 2.7 eV on Mo)", "program": "UPET 0.3.1 and ASE 3.30", "known_error": "Nonmetals' vacancies in metals weren't tested against measurements, but plain r²SCAN missed 15 measured barriers of other vacancies by 0.12 eV on average; none of those tests was on a magnet."}, "notes": ["Within one search, any second potential only recalculates the energies, with no atom moved, and its figures aren't given here.", "The remaining notes are on the crystal's structure and ground state.", "r²SCAN+U can choose the wrong magnetic order, or give one to a crystal that really has none.", "With a U, an order of the d orbitals can distort a crystal far more than it really does."], "caution": "Some of these results are doubtful; see the notes after them.", "structure": {"cell": {"a": 4.065, "c": 3.902}, "sites": [["Sr", "1a", 0, 0, 0], ["Mo", "1d", 0.5, 0.5, 0.5], ["O", "1c", 0.5, 0.5, 0], ["O", "2e", 0, 0.5, 0.5]], "relaxed_in": "r²SCAN+U (U = 2.7 eV on Mo)", "starting_structure": "a calculated one from the Materials Project"}, "values": {"barrier_eV": null}, "ground_state": {"method": "r²SCAN+U", "program": "dft", "energy_above_hull_meV_per_atom": 30, "magnetic_order": "antiferromagnetic"}, "notes_on_the_results": {"notes": ["No barrier is given, since the perfect crystal is unstable in the learned potential PET-OMat: relaxed from small random shifts, its atoms end up to 0.4 Å from their sites, and its energy falls by 39 meV per atom, which is too far for the search to follow hops between those sites. That rests on structures that the potential relaxed and DFT didn't.", "The remaining notes are on the crystal's structure and ground state.", "The crystal's relaxation began in space group Pm-3m with 5 atoms in the primitive cell, and didn't keep that symmetry.", "The crystal lies 30 meV per atom above another structure of this formula, one from the Materials Project in space group P-1.", "The crystal comes out as a metal with its U, which suits insulators: a U favours moments, and an order of charges or orbitals that would open a gap can be missed."]}, "run_times": {"this_property": ["The learned potential PET-OMat, relaxations and nudged elastic bands for a vacancy's hops, unfinished (79 atoms): 17 s on 16 vCPUs (AMD EPYC)."]}}